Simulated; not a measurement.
{"formula": "Ni2RuIrAl4", "space_group": "R-3m", "property": "magnetic moments under pressure", "method": {"name": "r²SCAN, from cells of slightly less and more volume with the shape and atoms relaxed, at 0 K", "program": "dft", "known_error": "In our tests of r²SCAN on three strongly magnetic metals, the net moment's fall with pressure was within 12% of the measured one in two of them, but three times too small in YFe₂, and in 29 crystals whose d ln m/d ln V was 1 or more, another meta-GGA found no magnetic order in half, and typically differed by a factor of two in the rest."}, "notes": ["The values leave out spin–orbit coupling."], "caution": "The crystal's structure or ground state is in some doubt; see the notes after the results.", "values": {"log_moment_slope_with_log_volume": 5.87, "hydrostatic_bulk_modulus_GPa": 200}, "structure": {"cell": {"a": 4.151, "c": 20.357}, "sites": [["Ni", "6c", 0, 0, 0.2498], ["Ru", "3a", 0, 0, 0], ["Ir", "3b", 0, 0, 0.5], ["Al", "6c", 0, 0, 0.124], ["Al", "6c", 0, 0, 0.3742]], "relaxed_in": "r²SCAN", "starting_structure": "a calculated one from the Alexandria database"}, "ground_state": {"method": "r²SCAN", "program": "dft", "energy_above_hull_meV_per_atom": 58, "magnetic_order": "ferromagnetic", "kind_of_order_is_decided_in_this_method": false}, "notes_on_the_results": {"notes": ["With 2% less and more volume (steps of 0.02 in ln V), and the shape and atoms relaxed, in the same magnetic order, the pressure changes by +4.17 and −3.82 GPa, which is a bulk modulus of 200 GPa. Each 1% of volume changes a by 0.33% and c by 0.34%.", "The integral of the spin density's size, which is 0.12 μB per atom, changes by −11.79% when squeezed and by +11.70% when stretched, so d ln m/d ln V is 5.87. The net moment changes by −0.081 and +0.080 μB per formula unit.", "The remaining notes are on the crystal's structure and ground state.", "The magnetic order is undecided, since the lowest states are too close to rank with confidence. DFT often gives a metal weak moments that the real one lacks, so this one's may not be real."]}, "run_times": {"this_property": ["r²SCAN relaxation in a fixed cell, 5 runs (8 atoms, 864 k-points, spin-polarised): from 9 s (2 steps) to 24 s (3 steps) on 16 vCPUs, summing to 90 s."]}}